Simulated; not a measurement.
{"formula": "C17H16Br2N2O2Zn", "space_group": "P-1", "property": "electric field gradients and quadrupole couplings", "method": {"name": "r²SCAN+rVV10", "program": "dft", "known_error": "In our tests on 74 crystals, 83 quadrupole couplings of various elements lay typically 10% from the measured ones, and within 25% four times in five, though small ones can be far off."}, "notes": ["The gradients are for atoms at rest. Vzz is the tensor's principal value of largest size. A coupling is the size of eQVzz/h, for the isotope's tabulated quadrupole moment Q (Stone, IAEA, INDC(NDS)-0833, 2021). A site's number counts its element's sites in the structure's order.", "Our tests had no ²H, and no ¹⁴N in a molecule. Where water or a CH₃, NH₃ or NH₄ group turns, a measured coupling is an average, and can be far smaller.", "The remaining notes are on the crystal's structure and ground state.", "In a crystal of molecules, the gap in r²SCAN+rVV10 was typically 35 to 45% narrower than by G₀W₀ in our tests."], "caution": "Some of these results are doubtful; see the notes after them.", "structure": {"cell": {"a": 6.753, "b": 9.983, "c": 12.795, "alpha": 102.85, "beta": 95.31, "gamma": 103.56}, "sites": [["N", "2i", 0.1019, 0.2825, 0.4623], ["N", "2i", 0.121, 0.4118, 0.2665], ["H", "2i", -0.0118, 0.314, 0.5022], ["H", "2i", 0.0884, 0.7329, 0.8648], ["H", "2i", 0.1102, 0.9174, 0.5954], ["H", "2i", 0.0682, 0.4719, 0.1256], ["H", "2i", 0.1066, 0.1078, 0.3375], ["H", "2i", 0.1148, 0.204, 0.1861], ["H", "2i", 0.1538, 0.1439, 0.7165], ["H", "2i", 0.1562, 0.1225, 0.5365], ["H", "2i", 0.2262, 0.735, 0.6839], ["H", "2i", 0.2336, 0.9015, 0.7692], ["H", "2i", 0.2152, 0.6844, 0.0915], ["H", "2i", 0.3777, 0.2329, 0.5056], ["H", "2i", 0.359, 0.9268, 0.4817], ["H", "2i", 0.3905, 0.5465, 0.9498], ["H", "2i", 0.4236, 0.0686, 0.3458], ["H", "2i", 0.4778, 0.6619, 0.8022], ["Zn", "2i", 0.2768, 0.461, 0.4265], ["C", "2i", -0.0076, 0.1596, 0.3711], ["C", "2i", 0.0055, 0.267, 0.2098], ["C", "2i", 0.1297, 0.8027, 0.7181], ["C", "2i", 0.1346, 0.506, 0.2117], ["C", "2i", 0.2254, 0.2573, 0.7349], ["C", "2i", 0.2324, 0.2327, 0.5374], ["C", "2i", 0.2252, 0.6563, 0.2533], ["C", "2i", 0.2715, 0.3375, 0.8415], ["C", "2i", 0.2529, 0.7379, 0.1772], ["C", "2i", 0.2727, 0.3218, 0.6514], ["C", "2i", 0.2671, 0.7244, 0.3665], ["C", "2i", 0.3319, 0.8746, 0.396], ["C", "2i", 0.324, 0.884, 0.2101], ["C", "2i", 0.3574, 0.4834, 0.8665], ["C", "2i", 0.3657, 0.9535, 0.3201], ["C", "2i", 0.3692, 0.4691, 0.6748], ["C", "2i", 0.4051, 0.5484, 0.7832], ["O", "2i", 0.2455, 0.6567, 0.4429], ["O", "2i", 0.4295, 0.5294, 0.5957], ["Br", "2i", 0.215, 0.2423, 0.9534], ["Br", "2i", 0.3554, 0.9912, 0.1044]], "relaxed_in": "r²SCAN+rVV10", "starting_structure": "a measured one from the Crystallography Open Database"}, "values": {"sites": {"N1": {"Vzz_1e21_V_per_m2": -6.81, "asymmetry": 0.4, "isotope": "14N", "quadrupole_coupling_size_MHz": 3.37, "highest_NQR_line_MHz": 2.86}, "N2": {"Vzz_1e21_V_per_m2": -5.67, "asymmetry": 0.17, "isotope": "14N", "quadrupole_coupling_size_MHz": 2.8, "highest_NQR_line_MHz": 2.22}, "H1": {"Vzz_1e21_V_per_m2": 2.78, "asymmetry": 0.1, "isotope": "2H", "quadrupole_coupling_size_MHz": 0.192, "highest_NQR_line_MHz": 0.149}, "H2": {"Vzz_1e21_V_per_m2": 2.63, "asymmetry": 0.07, "isotope": "2H", "quadrupole_coupling_size_MHz": 0.182, "highest_NQR_line_MHz": 0.14}, "H3": {"Vzz_1e21_V_per_m2": 2.65, "asymmetry": 0.06, "isotope": "2H", "quadrupole_coupling_size_MHz": 0.183, "highest_NQR_line_MHz": 0.14}, "H4": {"Vzz_1e21_V_per_m2": 2.61, "asymmetry": 0.09, "isotope": "2H", "quadrupole_coupling_size_MHz": 0.18, "highest_NQR_line_MHz": 0.139}, "H5": {"Vzz_1e21_V_per_m2": 2.66, "asymmetry": 0.06, "isotope": "2H", "quadrupole_coupling_size_MHz": 0.184, "highest_NQR_line_MHz": 0.141}, "H6": {"Vzz_1e21_V_per_m2": 2.6, "asymmetry": 0.03, "isotope": "2H", "quadrupole_coupling_size_MHz": 0.18, "highest_NQR_line_MHz": 0.136}, "H7": {"Vzz_1e21_V_per_m2": 2.9, "asymmetry": 0.08, "isotope": "2H", "quadrupole_coupling_size_MHz": 0.201, "highest_NQR_line_MHz": 0.155}, "H8": {"Vzz_1e21_V_per_m2": 2.65, "asymmetry": 0.07, "isotope": "2H", "quadrupole_coupling_size_MHz": 0.183, "highest_NQR_line_MHz": 0.141}, "H9": {"Vzz_1e21_V_per_m2": 2.65, "asymmetry": 0.02, "isotope": "2H", "quadrupole_coupling_size_MHz": 0.183, "highest_NQR_line_MHz": 0.138}, "H10": {"Vzz_1e21_V_per_m2": 2.71, "asymmetry": 0.03, "isotope": "2H", "quadrupole_coupling_size_MHz": 0.187, "highest_NQR_line_MHz": 0.142}, "H11": {"Vzz_1e21_V_per_m2": 2.88, "asymmetry": 0.08, "isotope": "2H", "quadrupole_coupling_size_MHz": 0.199, "highest_NQR_line_MHz": 0.153}, "H12": {"Vzz_1e21_V_per_m2": 2.6, "asymmetry": 0.06, "isotope": "2H", "quadrupole_coupling_size_MHz": 0.18, "highest_NQR_line_MHz": 0.137}, "H13": {"Vzz_1e21_V_per_m2": 2.91, "asymmetry": 0.06, "isotope": "2H", "quadrupole_coupling_size_MHz": 0.201, "highest_NQR_line_MHz": 0.154}, "H14": {"Vzz_1e21_V_per_m2": 2.89, "asymmetry": 0.06, "isotope": "2H", "quadrupole_coupling_size_MHz": 0.2, "highest_NQR_line_MHz": 0.153}, "H15": {"Vzz_1e21_V_per_m2": 2.84, "asymmetry": 0.05, "isotope": "2H", "quadrupole_coupling_size_MHz": 0.196, "highest_NQR_line_MHz": 0.15}, "H16": {"Vzz_1e21_V_per_m2": 2.87, "asymmetry": 0.06, "isotope": "2H", "quadrupole_coupling_size_MHz": 0.198, "highest_NQR_line_MHz": 0.152}, "Zn": {"Vzz_1e21_V_per_m2": 4.93, "asymmetry": 0.48, "isotope": "67Zn", "quadrupole_coupling_size_MHz": 14.5, "highest_NQR_line_MHz": 4.19}, "C1": {"Vzz_1e21_V_per_m2": 2.69, "asymmetry": 0.1}, "C2": {"Vzz_1e21_V_per_m2": 2.5, "asymmetry": 0.32}, "C3": {"Vzz_1e21_V_per_m2": -0.68, "asymmetry": 0.86}, "C4": {"Vzz_1e21_V_per_m2": 3.72, "asymmetry": 0.22}, "C5": {"Vzz_1e21_V_per_m2": 2.33, "asymmetry": 0.14}, "C6": {"Vzz_1e21_V_per_m2": 2.67, "asymmetry": 0.33}, "C7": {"Vzz_1e21_V_per_m2": 1.4, "asymmetry": 0.39}, "C8": {"Vzz_1e21_V_per_m2": 3.44, "asymmetry": 0.83}, "C9": {"Vzz_1e21_V_per_m2": 2.69, "asymmetry": 0.07}, "C10": {"Vzz_1e21_V_per_m2": 1.73, "asymmetry": 0.62}, "C11": {"Vzz_1e21_V_per_m2": -2.89, "asymmetry": 0.88}, "C12": {"Vzz_1e21_V_per_m2": 1.84, "asymmetry": 0.24}, "C13": {"Vzz_1e21_V_per_m2": 3.22, "asymmetry": 0.8}, "C14": {"Vzz_1e21_V_per_m2": 2.48, "asymmetry": 0.18}, "C15": {"Vzz_1e21_V_per_m2": 2.8, "asymmetry": 0.22}, "C16": {"Vzz_1e21_V_per_m2": -2.98, "asymmetry": 0.43}, "C17": {"Vzz_1e21_V_per_m2": 2.0, "asymmetry": 0.17}, "O1": {"Vzz_1e21_V_per_m2": 13.2, "asymmetry": 0.75, "isotope": "17O", "quadrupole_coupling_size_MHz": 8.18, "highest_NQR_line_MHz": 2.26}, "O2": {"Vzz_1e21_V_per_m2": 13.7, "asymmetry": 0.83, "isotope": "17O", "quadrupole_coupling_size_MHz": 8.49, "highest_NQR_line_MHz": 2.31}, "Br1": {"Vzz_1e21_V_per_m2": 72.6, "asymmetry": 0.07, "Vzz_axis": "towards a neighbouring C", "isotope": "79Br", "quadrupole_coupling_size_MHz": 542, "highest_NQR_line_MHz": 271}, "Br2": {"Vzz_1e21_V_per_m2": 73.8, "asymmetry": 0.04, "Vzz_axis": "towards a neighbouring C", "isotope": "79Br", "quadrupole_coupling_size_MHz": 551, "highest_NQR_line_MHz": 276}}}, "ground_state": {"method": "r²SCAN+rVV10", "program": "dft", "energy_above_hull_meV_per_atom": 250, "magnetic_order": "none"}, "notes_on_the_results": {"notes": ["By Löwdin's projections, Br1's p orbital along the axis of Vzz holds 1.22 electrons, and the two across it 1.95 each on average; Br2's p orbital along the axis of Vzz holds 1.21 electrons, and the two across it 1.94 each on average. These counts move charge from anions to cations, so they compare only between sites with like neighbours, and to about 0.03 electron. In our tests such counts followed large changes of a gradient, but not always those of about 10%.", "Where the asymmetry is near 1, Vzz's sign and axis say little.", "The remaining notes are on the crystal's structure and ground state.", "Its volume ends 7% smaller than in the measured structure from which it began. The calculation leaves out thermal and zero-point expansion."]}, "run_times": {"this_property": ["r²SCAN+rVV10 single point with electric field gradients (80 atoms, 72 k-points): 81 s on 16 vCPUs (Intel Xeon).", "r²SCAN+rVV10 single point (80 atoms, 72 k-points): 3.1 min on 16 vCPUs (Intel Xeon).", "Together these used 71 vCPU-minutes."]}}